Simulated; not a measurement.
{"material": "amorphous Si₄O₅N₂", "defect": "O in place of N", "method": "These results are calculated by density functional theory, in the hybrid HSE06 unless a key names another functional. The film is modelled by 6 periodic cells, with no surface, which were chosen from 32 for a low energy, a wide gap and few dangling bonds. First learned NEP potentials quenched them from the melt at about 4 K/ps and a chosen density, with springs against gas molecules, and the learned PET-MAD-S 1.6 annealed those. r²SCAN then aged each by keeping whichever of over 100 local disturbances lowered it, and r²SCAN+rVV10 relaxed it to zero stress. Plain r²SCAN then relaxed its atoms once more. Each site is a random N atom of a cell. The film only relaxes about the defect, and isn't melted or annealed with it, so an impurity that was there during growth may be bonded otherwise. Our plane-wave PAW DFT code relaxed each charge at fixed volume and spin, first in r²SCAN (500 eV) from distorted starts and from the neighbouring charges' structures, and then in HSE06 (450 eV) from the best of those, at the k-point (¼, ¼, ¼), with Γ too for the band edges. Spin–orbit coupling and zero-point motion are left out. Charged cells have Kumagai and Oba's correction, and vertical levels that of Gake et al., both in our own code, with the film's dielectric constants from perturbation theory in r²SCAN, at Γ in one to three of its cells. A carrier that is trapped away from the defect gets a point charge of its own, even in a neutral cell. Where such a neutral has one pair and no spin, the defect's point charge is shifted by the dipole of the ions' moves. With a distant carrier the correction is rough, and can be off by more than the error stated below.", "known_error": "In our tests, mostly on vacancies, H and main-group guests in oxides and nitrides, a site's thermodynamic level in HSE06 moved by 0.05 eV in VASP at the same structures (root mean square), by 0.2 in a cell four times as large, and by 0.2 with 60% more starts, which moved a mean of six sites by 0.1. Most hardly moved, and a few by 1 eV or more. Those starts moved HSE06's vertical levels by 0.4 eV, and formation energies in both HSE06 and r²SCAN by 0.2, apart from two sites in Si₃N₄. Where we compared them, HSE06's gaps of such cells lay from about 1.5 eV under measured ones (SiO₂ and AlN) to about 1 over (Nb₂O₅), so whether a level near an edge is in a real film's gap isn't settled.", "check_against_measurements": "We found no measured level of an identified defect in an amorphous nitride. In HSE06, eleven vertical levels in amorphous oxides were 0.9 eV from measured absorption, photoemission and detrapping energies (root mean square), which misses our bar of 0.6, though an absorption also has the attraction that these leave out. The error in a change was 1.2 eV, against 2.1 for predicting none. HSE06's thermodynamic levels in two silicate glasses failed against redox potentials in melts: under 80% of pairs were in order, and changes were worse than predicting none. A melt compensates each charge and these cells don't, and the errors follow the defect's charge, by about 1 eV for each unit.", "warnings": ["Some of these results are doubtful; see the notes after them."], "definitions": "A level is the Fermi level at which two relaxed charges are equal in energy, whatever barrier lies between them. A vertical level keeps the atoms of its first charge, and has no attraction between electron and hole. Each method's edges are its own highest filled and lowest empty levels of the same cell with nothing added. They can be tail states, and they and the film's own traps can lie on the miscoordinated atoms that a fast quench leaves. U is the level at which a charge gains an electron less that at which it loses one. It is given only at sites where every carrier is on or beside the defect, so its mean needn't be the difference of the mean levels. A carrier counts as spread if under about half of it lies in a sphere of 15 atoms' volume. So small a cell can't hold a shallow, hydrogen-like state. A state with no unpaired electron is spin-restricted. Each method has its own state of each charge, which is the lowest that it found before any correction, except that one with a spread carrier has to be 0.7 eV lower to count, and one with a carrier trapped elsewhere 0.5 eV. Charges that weren't tried can be lower, as the film itself can trap further carriers. A bond is any contact within 0.45 Å of the covalent radii's sum that no third atom bridges at over 80°. But two cations, or two anions, that have two N or O neighbours in common count as bonded only if they share a filled orbital near the gap. Formation energies have the Fermi level at the method's own valence edge, and exchange atoms with O₂ molecules and N₂ molecules. They leave out what the glass itself gained, where undoing the defect shows a gain. An atom's spin or share is that in its Voronoi cell. Where a state lists contacts between the film's cations, two that have an N or O neighbour in common appear only if they share a filled orbital near the gap. A real bond can be missing from that list.", "charges_tried": ["+1", "0", "−1"], "site": "6 of 6", "place_angstrom": [6.03, 2.82, 7.15], "bonds_of_the_N_that_was_there_in_r2scan": "Si at 1.69, Si at 1.75, Si at 1.75 Å", "the_host_cells_atoms_by_number_of_bonds_in_r2scan": {"N": {"2": 1, "3": 19}, "O": {"2": 50}, "Si": {"3": 1, "4": 39}}, "structure_before_relaxing_made_from_the_r2scan_host": {"lattice_angstrom": [[11.639, 0.125, -0.219], [0.125, 11.409, -0.137], [-0.219, -0.137, 11.221]], "positions_angstrom": {"N1": [8.12, 10.41, 4.03], "N2": [9.36, 0.56, 6.52], "N3": [5.11, 6.68, 9.82], "N4": [4.92, 9.62, 1.82], "N5": [10.39, 4.58, 4.05], "N6": [7.69, 3.04, 0.42], "N7": [8.94, 5.2, 1.93], "N8": [-0.1, 7.8, 9.24], "N9": [3.77, 2.01, 8.81], "N10": [2.62, 10.43, 1.35], "N11": [6.72, 1.04, 2.52], "N12": [0.15, 7.5, 0.45], "N13": [10.82, 1.34, 8.37], "N14": [5.14, 2.8, 1.83], "N15": [5.77, 8.65, 4.25], "N16": [9.09, 8.79, 10.3], "N17": [6.52, 9.17, 8.76], "N18": [7.24, 10.09, 6.27], "N19": [10.32, 3.21, 6.05], "O20": [1.63, 0.79, 9.92], "O21": [9.0, 10.52, 8.47], "O22": [10.14, 2.74, 1.54], "O23": [1.78, 6.83, 2.58], "O24": [3.99, 0.15, 11.02], "O25": [11.39, 1.98, 3.76], "O26": [6.8, 8.66, 0.02], "O27": [10.94, 6.97, 2.81], "O28": [6.47, 1.94, 9.36], "O29": [1.51, 8.33, 7.02], "O30": [6.81, 4.61, 9.1], "O31": [7.72, 3.83, 5.15], "O32": [6.71, 7.11, 2.31], "O33": [9.65, 4.24, 10.77], "O34": [1.25, 3.5, 5.06], "O35": [3.26, 4.7, 9.05], "O36": [4.26, 7.05, 2.67], "O37": [3.21, 3.71, 6.64], "O38": [8.88, 7.87, 1.41], "O39": [0.13, 2.66, 10.81], "O40": [3.54, 6.96, 7.78], "O41": [3.2, 2.75, 0.05], "O42": [8.24, 10.43, 1.23], "O43": [1.72, 5.82, 6.23], "O44": [9.09, 5.71, 6.29], "O45": [4.17, 9.08, 10.32], "O46": [1.31, 2.94, 8.44], "O47": [11.62, 4.85, 1.42], "O48": [5.34, 0.11, 7.84], "O49": [7.44, 6.06, 0.03], "O50": [4.67, 9.39, 6.62], "O51": [8.29, 7.85, 5.11], "O52": [3.16, 5.06, 4.18], "O53": [0.12, 10.09, -0.1], "O54": [5.31, 2.63, 4.48], "O55": [4.01, 0.62, 3.23], "O56": [0.45, 9.22, 2.4], "O57": [0.14, 0.42, 1.9], "O58": [3.25, 4.86, 1.61], "O59": [8.62, 7.87, 7.78], "O60": [3.39, 7.6, 5.29], "O61": [9.38, 0.69, 2.84], "O62": [10.71, 7.83, 6.32], "O63": [7.2, 1.27, 5.3], "O64": [5.22, 4.52, -0.13], "O65": [11.38, 10.12, 7.49], "O66": [0.38, 5.12, 10.25], "O67": [3.37, 9.87, 4.19], "O68": [2.34, 6.84, 10.17], "O69": [8.63, 2.96, 8.0], "Si70": [11.46, 4.39, -0.17], "Si71": [0.51, 1.89, 9.44], "Si72": [4.17, 3.78, 0.84], "Si73": [3.1, 5.95, 2.8], "Si74": [10.68, 1.49, 2.4], "Si75": [2.38, 4.53, 5.5], "Si76": [6.56, 2.73, 5.54], "Si77": [10.83, 8.68, 10.42], "Si78": [4.06, 10.2, 0.36], "Si79": [3.13, 1.33, 10.28], "Si80": [7.97, 6.51, 1.48], "Si81": [9.78, 2.12, 7.2], "Si82": [5.96, 10.03, 7.37], "Si83": [7.32, 9.12, 4.83], "Si84": [7.12, 3.17, 8.47], "Si85": [9.25, 4.4, 5.37], "Si86": [10.52, 5.41, 2.57], "Si87": [3.54, 6.28, 9.24], "Si88": [11.34, 3.29, 4.67], "Si89": [5.46, 8.11, 2.62], "Si90": [0.43, 7.6, 2.13], "Si91": [8.14, 11.36, 5.52], "Si92": [6.05, 5.34, 10.33], "Si93": [9.06, 3.79, 0.85], "Si94": [4.32, 8.9, 5.12], "Si95": [8.29, 9.09, 8.79], "Si96": [2.52, 7.18, 6.57], "Si97": [2.87, 3.36, 8.21], "Si98": [8.32, 9.03, 0.45], "Si99": [0.73, 6.69, 10.3], "Si100": [0.03, 8.41, 7.64], "Si101": [8.13, 11.3, 2.59], "Si102": [9.18, 7.32, 6.36], "Si103": [0.88, 10.41, 1.33], "Si104": [5.59, 8.34, 9.97], "Si105": [10.26, 11.23, 7.73], "Si106": [6.69, 2.3, 1.39], "Si107": [5.2, 1.7, 3.16], "Si108": [5.31, 1.65, 8.22], "Si109": [3.7, 10.49, 2.74], "O110": [6.03, 2.82, 7.15]}}, "gap_in_hse06_ev": 5.7, "gap_in_r2scan_ev": 4.69, "levels": [{"charges": "+1/0", "above_valence_edge_in_hse06_ev": 2.96, "below_conduction_edge_in_hse06_ev": 2.74, "above_valence_edge_in_r2scan_ev": 2.2, "notes_on_hse06": ["Here a carrier lies mainly on the film's atoms beyond the defect's first neighbours at charge 0, in a trap that the film has anyway or that the defect made."]}, {"charges": "0/−1", "above_valence_edge_in_hse06_ev": null, "below_conduction_edge_in_hse06_ev": null, "notes_on_hse06": ["Here there is no value, as our model of point charges can't reliably place the carriers of charge −1."]}], "states_in_hse06": [{"charge": "+1", "unpaired_electrons": 0, "lowest_of_the_charges_tried_at_fermi_levels": "unknown, as one charge has no reliable energy", "formation_energy_in_hse06_ev": -5.7, "formation_energy_in_r2scan_ev": -5.01, "correction_included_in_hse06_ev": 0.27, "bonds_of_the_added_O": "Si at 1.62, Si at 1.63 Å", "unpaired_electrons_tried_in_either_method": [0], "starts": {"HSE06": 1, "r²SCAN": 7}, "largest_force_ev_per_angstrom": 0.012, "relaxed_positions_of_atoms_that_moved_over_0.15_angstrom": {"N5": [10.25, 4.59, 4.13], "N6": [7.86, 2.94, 0.04], "N11": [6.97, 1.13, 2.36], "N14": [5.32, 2.77, 1.62], "N19": [10.17, 3.26, 6.18], "O22": [10.03, 2.61, 1.56], "O25": [11.19, 1.98, 3.86], "O26": [6.81, 8.51, -0.04], "O28": [6.37, 1.79, 9.35], "O30": [6.76, 4.42, 9.18], "O31": [7.59, 3.9, 5.31], "O34": [1.1, 3.54, 5.1], "O42": [8.1, 10.28, 1.24], "O54": [5.41, 2.72, 4.28], "O55": [4.26, 0.62, 3.09], "O57": [0.34, 0.48, 2.0], "O61": [9.59, 0.36, 2.66], "O69": [8.59, 2.78, 8.36], "Si81": [9.71, 2.13, 7.34], "Si84": [7.45, 2.99, 9.48], "Si85": [9.13, 4.46, 5.47], "Si88": [11.19, 3.3, 4.77], "Si106": [6.8, 2.22, 1.09], "Si107": [5.4, 1.73, 3.0], "O110": [5.74, 2.68, 6.94]}}, {"charge": "0", "unpaired_electrons": 1, "carriers": "some trapped elsewhere in the film", "lowest_of_the_charges_tried_at_fermi_levels": "unknown, as one charge has no reliable energy", "formation_energy_in_hse06_ev": -2.75, "formation_energy_in_r2scan_ev": -2.81, "correction_included_in_hse06_ev": 0.16, "bonds_of_the_added_O": "Si at 1.62, Si at 1.63 Å", "atoms_with_most_spin": [{"atom": "Si106", "spin": 0.64, "from_the_added_atom_angstrom": 5.3, "bonds": "N at 1.75, N at 1.76, N at 1.78 Å"}], "unpaired_electrons_tried_in_either_method": [1], "starts": {"HSE06": 3, "r²SCAN": 13}, "largest_force_ev_per_angstrom": 0.018, "relaxed_positions_of_atoms_that_moved_over_0.15_angstrom": {"N3": [5.13, 6.66, 9.66], "N6": [7.85, 2.91, -0.01], "N11": [7.02, 1.12, 2.37], "N14": [5.37, 2.7, 1.53], "N19": [10.2, 3.26, 6.16], "O22": [10.02, 2.59, 1.56], "O25": [11.18, 1.96, 3.85], "O26": [6.83, 8.49, -0.06], "O28": [6.43, 1.8, 9.2], "O30": [6.78, 4.43, 9.16], "O31": [7.61, 3.91, 5.32], "O34": [1.1, 3.54, 5.04], "O38": [8.91, 7.68, 1.31], "O42": [8.11, 10.2, 1.3], "O48": [5.26, 0.15, 7.69], "O49": [7.33, 5.91, 0.06], "O54": [5.46, 2.76, 4.22], "O55": [4.33, 0.64, 3.11], "O57": [0.35, 0.47, 2.01], "O58": [3.36, 4.71, 1.68], "O61": [9.62, 0.29, 2.64], "O64": [5.1, 4.54, -0.26], "O67": [3.48, 10.01, 4.19], "O69": [8.63, 2.84, 8.33], "Si81": [9.72, 2.15, 7.33], "Si84": [7.48, 3.0, 9.47], "Si85": [9.15, 4.46, 5.47], "Si88": [11.19, 3.29, 4.74], "Si106": [6.7, 1.84, 0.78], "Si107": [5.5, 1.76, 2.94], "Si108": [5.28, 1.69, 8.08], "Si109": [3.86, 10.55, 2.72], "O110": [5.67, 2.72, 6.87]}}, {"charge": "−1", "unpaired_electrons": 0, "carriers": "some trapped elsewhere in the film", "lowest_of_the_charges_tried_at_fermi_levels": "unknown, as one charge has no reliable energy", "bonds_of_the_added_O": "Si at 1.62, Si at 1.64 Å", "trapped_pairs": [{"what": "a pair of electrons", "mainly_on": [{"atom": "Si106", "share": 0.57, "from_the_added_atom_angstrom": 5.3, "bonds": "N at 1.87, N at 1.90, N at 1.90 Å"}]}], "unpaired_electrons_tried_in_either_method": [0, 2], "starts": {"HSE06": 1, "r²SCAN": 19}, "largest_force_ev_per_angstrom": 0.036, "relaxed_positions_of_atoms_that_moved_over_0.15_angstrom": {"N3": [5.11, 6.61, 9.65], "N6": [7.89, 2.85, -0.04], "N7": [8.89, 5.0, 1.93], "N10": [2.76, 10.44, 1.39], "N11": [7.12, 1.05, 2.38], "N14": [5.46, 2.59, 1.41], "O22": [10.07, 2.55, 1.57], "O23": [1.9, 6.68, 2.41], "O24": [3.9, -0.02, 10.81], "O25": [11.09, 1.9, 3.88], "O26": [6.88, 8.37, -0.09], "O28": [6.43, 2.0, 9.09], "O30": [6.98, 4.59, 9.27], "O31": [7.65, 3.9, 5.34], "O32": [6.92, 7.22, 2.5], "O34": [1.11, 3.53, 4.91], "O35": [3.11, 4.73, 8.86], "O36": [4.41, 6.95, 2.65], "O37": [3.03, 3.65, 6.53], "O38": [8.96, 7.45, 1.11], "O41": [3.18, 2.6, 0.02], "O42": [8.11, 9.93, 1.51], "O43": [1.69, 5.87, 6.08], "O45": [4.2, 8.94, 10.38], "O49": [6.93, 5.76, 0.41], "O53": [0.2, 10.12, 0.03], "O54": [5.56, 2.8, 4.11], "O55": [4.42, 0.65, 3.11], "O56": [0.64, 9.13, 2.45], "O57": [0.43, 0.46, 2.07], "O58": [3.52, 4.68, 1.61], "O60": [3.33, 7.74, 5.2], "O61": [9.68, 0.16, 2.51], "O64": [5.02, 4.34, -0.51], "O67": [3.5, 10.06, 4.2], "O69": [8.67, 2.91, 8.31], "Si72": [4.31, 3.56, 0.71], "Si73": [3.25, 5.83, 2.71], "Si74": [10.73, 1.33, 2.41], "Si75": [2.28, 4.51, 5.39], "Si80": [7.89, 6.32, 1.54], "Si81": [9.73, 2.17, 7.34], "Si84": [7.55, 3.07, 9.5], "Si88": [11.19, 3.27, 4.72], "Si92": [5.93, 5.25, 10.3], "Si93": [9.08, 3.64, 0.82], "Si98": [8.34, 8.79, 0.45], "Si101": [8.26, 11.15, 2.56], "Si103": [1.03, 10.4, 1.44], "Si106": [6.76, 1.49, 0.56], "Si107": [5.63, 1.75, 2.85], "Si108": [5.26, 1.77, 8.03], "Si109": [3.93, 10.59, 2.72], "O110": [5.58, 2.77, 6.78]}}], "notes_on_the_results": {"warnings": ["HSE06 often shares a hole between two O in silica, as at five of our six sites of Al there, where spin resonance finds it on one.", "In Si₃N₄, in both HSE06 and r²SCAN, a longer search lowered a few sites of defects in place of N by 2 eV or more, as the network rebonded about them, so these formation energies are the least settled."]}}